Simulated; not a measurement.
{"formula": "LaTa3O9", "space_group": "C2/m", "property": "surface energy and band edges", "of": {"face": "(0 0 1)", "termination": "half a plane of O, with 3 Ta at 1.93 Å beneath it as cut"}, "method": {"name": "r²SCAN on a slab", "program": "dft"}, "notes": ["The cut leaves half of one plane on each side, and a face that ends in a whole plane can have very different values.", "The cut breaks 6.5 Ta–O (1.91 to 1.94 Å) bonds per nm², for the two new faces together.", "The slab is bare and stoichiometric. A learned potential (PET-OMat) chose its cut and starting positions, from which r²SCAN relaxed it, with its middle held.", "The values leave out spin–orbit coupling.", "The remaining notes are on the crystal's structure and ground state.", "The gap in r²SCAN is typically 20 to 30% too narrow, by our tests."], "caution": "Some of these results are doubtful; see the notes after them.", "structure": {"cell": {"a": 16.651, "b": 5.541, "c": 9.689, "beta": 125.02}, "sites": [["La", "4i", 0.1681, 0, 0.0008], ["Ta", "4i", 0.0846, 0, 0.2518], ["Ta", "4i", 0.2473, 0, 0.734], ["Ta", "4i", 0.424, 0, 0.26], ["O", "2a", 0, 0, 0], ["O", "2d", 0, 0.5, 0.5], ["O", "4i", 0.1656, 0, 0.4963], ["O", "4i", 0.3248, 0, 0.0004], ["O", "8j", 0.0091, 0.2406, 0.7673], ["O", "8j", 0.165, 0.2412, 0.233], ["O", "8j", 0.1734, 0.2495, 0.7703]], "relaxed_in": "r²SCAN", "starting_structure": "a calculated one from the Materials Project", "slab": {"atoms": 156, "thickness_A": 23.8, "surface_cell": {"a": 8.77, "b": 11.08, "gamma": 71.6}}}, "values": {"surface_energy_J_per_m2": null, "ionisation_energy_eV": null, "electron_affinity_eV": null}, "ground_state": {"method": "r²SCAN", "program": "dft", "energy_above_hull_meV_per_atom": 16, "magnetic_order": "none"}, "notes_on_the_results": {"notes": ["More than 3.5 Å below the face, neighbouring atoms move 0.5 Å against each other as the slab relaxes, so it may no longer be a piece of this crystal. So its figures are unreliable, and none is given as a value.", "The remaining notes are on the crystal's structure and ground state.", "The crystal lies 16 meV per atom above another structure of this formula, one built by analogy with a form of PrTa₃O₉, in space group P2_1/m.", "Another structure of this formula, a measured one (COD 1540895) in space group Pnma, lies 12 meV per atom below the crystal."], "on_the_method": {"known_error": "None applies, since it gives no value."}}, "run_times": {"this_property": ["The learned potential PET-OMat, first guess at the structure, which DFT may not use (26 atoms): 17 s on 4 vCPUs (AMD EPYC).", "The learned potential PET-OMat, screening and relaxations of candidate slabs, 4 runs (at most 128 atoms): from 3.2 min (1 face) to 17 min (16 faces) on 16 vCPUs (AMD EPYC), summing to 36 min.", "r²SCAN relaxation in a fixed cell, 7 runs (cell with vacuum): from 32 s (52 atoms, 9 k-points, 8 steps) to 2.9 min (156 atoms, 4 k-points, 9 steps) on 16 vCPUs (AMD EPYC), summing to 11 min.", "r²SCAN single point, 14 runs: from 11 s (26 atoms, 4×4×4 k-mesh) to 3.1 min (156 atoms, 6 k-points, cell with vacuum) on 16 vCPUs (AMD EPYC), summing to 11 min.", "r²SCAN single point (26 atoms, 45 k-points): 28 s on 4 vCPUs (AMD EPYC).", "r²SCAN single point with band energies, 3 runs (cell with vacuum): from 2.4 min (78 atoms, 36 k-points, bands at 26 k-points) to 5.0 min (156 atoms, 6 k-points, bands at 14 k-points) on 16 vCPUs (AMD EPYC), summing to 9.8 min.", "r²SCAN single point with band energies, 2 runs (26 atoms, bands at 1 k-point): 20 s (30 k-points) and 21 s (36 k-points) on 4 vCPUs (AMD EPYC).", "HSE06 single point with band energies (26 atoms, 36 k-points, bands at 4 k-points): 34 s on 16 vCPUs (AMD EPYC).", "HSE06 single point, 2 runs (cell with vacuum): 87 s (52 atoms, 9 k-points) and 4.3 min (104 atoms, 4 k-points) on 16 vCPUs (AMD EPYC).", "Together these used 20 vCPU-hours.", "These runs were for 4 cuts of its faces together."]}}